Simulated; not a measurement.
{"formula": "Nb2SeSBr2", "space_group": "Imm2", "property": "effective masses", "method": {"name": "r²SCAN without spin–orbit coupling or phonons, as the bare bands' conductivity masses, averaged over each edge's carriers at 300 K", "program": "The DFT code and BoltzTraP2 26.3.1"}, "notes": ["A carrier's mass is the harmonic mean over directions.", "The distance to the next band is the least at one k-point, among the states within 0.1 eV of the edge.", "A density-of-states mass gives the effective density of states at 300 K, and can lie under the conductivity mass where a band isn't parabolic.", "Coordinates of k are in the reciprocal axes of the conventional cell."], "caution": "Some of these results are doubtful; see the notes after them.", "structure": {"cell": {"a": 7.215, "b": 7.599, "c": 10.288}, "sites": [["Nb", "4c", 0.1895, 0, 0], ["Nb", "4d", 0, 0.2182, 0.1929], ["Se", "4c", 0.2533, 0, 0.2435], ["S", "4d", 0, 0.2604, 0.9648], ["Br", "4c", 0.2522, 0, 0.7219], ["Br", "4d", 0, 0.2712, 0.4693]], "relaxed_in": "r²SCAN", "starting_structure": "a calculated one, made by putting other elements into a structure from the Materials Project or the Crystallography Open Database and relaxing it with the learned potential PET-OMat"}, "values": {"electron_mass_mₑ": 1.6, "electron_masses_by_direction_mₑ": {"along b": 0.74, "along a": 3.3, "along c": 4.6}, "electron_density_of_states_mass_mₑ": 2.1, "effective_density_of_conduction_states_at_300_K_per_cm3": 7.8e+19, "conduction_bottom_at": "zone-boundary point k = (0, 0, 1)", "distance_to_the_next_conduction_band_eV": 0.34, "hole_mass_mₑ": 5.5, "hole_masses_by_direction_mₑ": {"along b": 4.2, "along a": 4.9, "along c": 9.3}, "hole_density_of_states_mass_mₑ": 4.1, "effective_density_of_valence_states_at_300_K_per_cm3": 2.1e+20, "valence_top_at": "zone-boundary point k = (0, 0, 1)", "distance_to_the_next_valence_band_eV": 0.48}, "ground_state": {"method": "r²SCAN", "program": "dft", "energy_above_hull_meV_per_atom": 13, "magnetic_order": "none", "kind_of_order_is_decided_in_this_method": false}, "notes_on_the_results": {"notes": ["The gap of these bands, 0.31 eV, is well under HSE06's with spin–orbit coupling, 0.88, so their edges may be other states than the real ones, or have other shapes.", "The remaining notes are on the crystal's structure and ground state.", "A rougher run with a net moment of 2 μB held in the primitive cell lay 15.0 meV per atom lower, so a state with moments probably lies lower.", "In r²SCAN, a gap as narrow as this crystal's is often half the real one, or less."], "on_the_method": {"known_error": "We have no test on bands as narrow as its holes', whose masses depend strongly on the functional, and whose real carriers often hop as small polarons."}}, "run_times": {"this_property": ["r²SCAN single point with band energies (12 atoms, 75 k-points, bands at 38 k-points): 13 s on 4 vCPUs (AMD EPYC).", "r²SCAN single point with band energies, 4 runs (12 atoms, 75 k-points): from 26 s (bands at 161 k-points) to 48 s (bands at 258 k-points) on 16 vCPUs (Intel Xeon), summing to 2.4 min.", "BoltzTraP2, band interpolation and Boltzmann transport (12 atoms, 3 bands, 433 irreducible k-points): 3 s on 4 vCPUs (Intel Xeon).", "Together these used 40 vCPU-minutes."]}}